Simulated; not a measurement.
{"series": "recombinative desorption, as the reaction changes (crystal: GaSb; face: (110); cover of the other sites: none; site: two top atoms that face each other across a trough)", "what_changes": "the reaction", "about": "These values are gathered from the members' own records, and the series may have further members that aren't given here. A pair of members is compared in the methods that have both. The methods disagree on it if two put it in opposite orders, each by more than any stated margin, and it's otherwise too close to tell if one is within that margin. Signs are counted likewise. A percentage is null where the mean size is within the margin. Agreement between methods doesn't show that they're right.", "quantities": [{"quantity": "the barrier from the lowest earlier minimum on the surface to the saddle, in eV", "methods_and_checks": ["Plane-wave PAW DFT on slabs in the DFT code, with no zero-point terms. A learned potential proposed the structures, r²SCAN+rVV10 converged them, and any other method is a single point on those. This sort of step missed our check against measurements. Against 6 measured barriers to the desorption of H₂ from Si, Ge and diamond, and of HCl and HBr from Ge, with zero-point terms added and the lowest of our mechanisms for each, r²SCAN+rVV10 was off by 0.33 eV on average (15% of their mean size), and too high in 4. On the same structures the error was 0.34 eV (15%) in HSE06-D3(BJ), 0.43 eV (19%) in rev-vdW-DF2, 0.49 eV (21%) in RPBE. Of 8 differences over 0.3 eV between those cases, r²SCAN+rVV10 had the right sign in 8, and was off by 0.63 eV (39%) on average. Most of the references rest on desorption peaks with an assumed prefactor, and are uncertain by about 15%. The largest misses, on diamond, are each for one mechanism. RPBE has no dispersion term, so can put a state that dispersion binds, as it does a large adsorbed molecule, far too high. The methods' agreement is therefore also counted without it."], "members": [{"member": "CH₃* + H* → CH₄(g), at two top atoms that face each other across a trough (Ga–CH₃ and Sb–H)", "r²SCAN+rVV10": 1.05, "HSE06-D3(BJ)": 1.13, "rev-vdW-DF2": 1.0, "RPBE": 1.11, "ωB97M-V": 1.42}, {"member": "Cl* + H* → HCl(g), at two top atoms that face each other across a trough (Ga–Cl and Sb–H)", "r²SCAN+rVV10": 0.5, "HSE06-D3(BJ)": 0.54, "rev-vdW-DF2": 0.43, "RPBE": 0.47, "ωB97M-V": 0.75}, {"member": "C₂H₅* + H* → C₂H₆(g), at two top atoms that face each other across a trough (Ga–C₂H₅ and Sb–H)", "r²SCAN+rVV10": 0.98, "HSE06-D3(BJ)": 1.05, "rev-vdW-DF2": 0.93, "RPBE": 1.04, "ωB97M-V": 1.36}, {"member": "H* + H* → H₂(g), at two top atoms that face each other across a trough (Ga–H and Sb–H)", "r²SCAN+rVV10": 0.65, "HSE06-D3(BJ)": 0.72, "rev-vdW-DF2": 0.51, "RPBE": 0.54, "ωB97M-V": 1.04}], "agreement": {"margin": 0.03, "all methods but RPBE": {"on_each_member's_sign": {"agree": 4, "disagree": 0}, "on_each_pair's_order": {"agree": 6, "disagree": 0}}, "all methods": {"on_each_member's_sign": {"agree": 4, "disagree": 0}, "on_each_pair's_order": {"agree": 6, "disagree": 0}}, "HSE06-D3(BJ) against r²SCAN+rVV10": {"on_each_member's_sign": {"agree": 4, "disagree": 0}, "on_each_pair's_order": {"agree": 6, "disagree": 0}, "mean_difference": 0.065, "mean_absolute_difference_as_percent_of_the_mean_size": 8.2, "mean_absolute_difference_in_changes_between_members_as_percent_of_their_mean_size": 6.1}, "rev-vdW-DF2 against r²SCAN+rVV10": {"on_each_member's_sign": {"agree": 4, "disagree": 0}, "on_each_pair's_order": {"agree": 6, "disagree": 0}, "mean_difference": -0.0775, "mean_absolute_difference_as_percent_of_the_mean_size": 9.7, "mean_absolute_difference_in_changes_between_members_as_percent_of_their_mean_size": 14.6}, "ωB97M-V against r²SCAN+rVV10": {"on_each_member's_sign": {"agree": 4, "disagree": 0}, "on_each_pair's_order": {"agree": 6, "disagree": 0}, "mean_difference": 0.348, "mean_absolute_difference_as_percent_of_the_mean_size": 43.7, "mean_absolute_difference_in_changes_between_members_as_percent_of_their_mean_size": 21.7}, "RPBE against r²SCAN+rVV10": {"on_each_member's_sign": {"agree": 4, "disagree": 0}, "on_each_pair's_order": {"agree": 6, "disagree": 0}, "mean_difference": -0.005, "mean_absolute_difference_as_percent_of_the_mean_size": 8.2, "mean_absolute_difference_in_changes_between_members_as_percent_of_their_mean_size": 30.3}}}, {"quantity": "the largest rise on the whole way from the reactants to the products, any desorption included, in eV", "methods_and_checks": ["Plane-wave PAW DFT on slabs in the DFT code, with no zero-point terms. A learned potential proposed the structures, r²SCAN+rVV10 converged them, and any other method is a single point on those. This sort of step missed our check against measurements. Against 6 measured barriers to the desorption of H₂ from Si, Ge and diamond, and of HCl and HBr from Ge, with zero-point terms added and the lowest of our mechanisms for each, r²SCAN+rVV10 was off by 0.33 eV on average (15% of their mean size), and too high in 4. On the same structures the error was 0.34 eV (15%) in HSE06-D3(BJ), 0.43 eV (19%) in rev-vdW-DF2, 0.49 eV (21%) in RPBE. Of 8 differences over 0.3 eV between those cases, r²SCAN+rVV10 had the right sign in 8, and was off by 0.63 eV (39%) on average. Most of the references rest on desorption peaks with an assumed prefactor, and are uncertain by about 15%. The largest misses, on diamond, are each for one mechanism. RPBE has no dispersion term, so can put a state that dispersion binds, as it does a large adsorbed molecule, far too high. The methods' agreement is therefore also counted without it."], "members": [{"member": "CH₃* + H* → CH₄(g), at two top atoms that face each other across a trough (Ga–CH₃ and Sb–H)", "r²SCAN+rVV10": 1.05, "HSE06-D3(BJ)": 1.13, "rev-vdW-DF2": 1.0, "RPBE": 1.11, "ωB97M-V": 1.42}, {"member": "Cl* + H* → HCl(g), at two top atoms that face each other across a trough (Ga–Cl and Sb–H)", "r²SCAN+rVV10": 0.91, "HSE06-D3(BJ)": 0.94, "rev-vdW-DF2": 0.78, "RPBE": 0.47, "ωB97M-V": 0.9}, {"member": "C₂H₅* + H* → C₂H₆(g), at two top atoms that face each other across a trough (Ga–C₂H₅ and Sb–H)", "r²SCAN+rVV10": 0.98, "HSE06-D3(BJ)": 1.05, "rev-vdW-DF2": 0.93, "RPBE": 1.04, "ωB97M-V": 1.36}, {"member": "H* + H* → H₂(g), at two top atoms that face each other across a trough (Ga–H and Sb–H)", "r²SCAN+rVV10": 0.65, "HSE06-D3(BJ)": 0.72, "rev-vdW-DF2": 0.51, "RPBE": 0.54, "ωB97M-V": 1.04}], "agreement": {"margin": 0.03, "all methods but RPBE": {"on_each_member's_sign": {"agree": 4, "disagree": 0}, "on_each_pair's_order": {"agree": 5, "disagree": 1}}, "all methods": {"on_each_member's_sign": {"agree": 4, "disagree": 0}, "on_each_pair's_order": {"agree": 5, "disagree": 1}}, "HSE06-D3(BJ) against r²SCAN+rVV10": {"on_each_member's_sign": {"agree": 4, "disagree": 0}, "on_each_pair's_order": {"agree": 6, "disagree": 0}, "mean_difference": 0.0625, "mean_absolute_difference_as_percent_of_the_mean_size": 7.0, "mean_absolute_difference_in_changes_between_members_as_percent_of_their_mean_size": 11.8}, "rev-vdW-DF2 against r²SCAN+rVV10": {"on_each_member's_sign": {"agree": 4, "disagree": 0}, "on_each_pair's_order": {"agree": 6, "disagree": 0}, "mean_difference": -0.0925, "mean_absolute_difference_as_percent_of_the_mean_size": 10.3, "mean_absolute_difference_in_changes_between_members_as_percent_of_their_mean_size": 27.6}, "ωB97M-V against r²SCAN+rVV10": {"on_each_member's_sign": {"agree": 4, "disagree": 0}, "on_each_pair's_order": {"agree": 5, "disagree": 1}, "mean_difference": 0.282, "mean_absolute_difference_as_percent_of_the_mean_size": 32.0, "mean_absolute_difference_in_changes_between_members_as_percent_of_their_mean_size": 95.3}, "RPBE against r²SCAN+rVV10": {"on_each_member's_sign": {"agree": 4, "disagree": 0}, "on_each_pair's_order": {"agree": 5, "disagree": 1}, "mean_difference": -0.107, "mean_absolute_difference_as_percent_of_the_mean_size": 18.7, "mean_absolute_difference_in_changes_between_members_as_percent_of_their_mean_size": 131.5}}}, {"quantity": "the reaction energy, in eV", "methods_and_checks": ["Plane-wave PAW DFT on slabs in the DFT code, with no zero-point terms. A learned potential proposed the structures, r²SCAN+rVV10 converged them, and any other method is a single point on those. This sort of step missed our check against measurements. Against 6 measured barriers to the desorption of H₂ from Si, Ge and diamond, and of HCl and HBr from Ge, with zero-point terms added and the lowest of our mechanisms for each, r²SCAN+rVV10 was off by 0.33 eV on average (15% of their mean size), and too high in 4. On the same structures the error was 0.34 eV (15%) in HSE06-D3(BJ), 0.43 eV (19%) in rev-vdW-DF2, 0.49 eV (21%) in RPBE. Of 8 differences over 0.3 eV between those cases, r²SCAN+rVV10 had the right sign in 8, and was off by 0.63 eV (39%) on average. Most of the references rest on desorption peaks with an assumed prefactor, and are uncertain by about 15%. The largest misses, on diamond, are each for one mechanism. RPBE has no dispersion term, so can put a state that dispersion binds, as it does a large adsorbed molecule, far too high. The methods' agreement is therefore also counted without it."], "members": [{"member": "CH₃* + H* → CH₄(g), at two top atoms that face each other across a trough (Ga–CH₃ and Sb–H)", "r²SCAN+rVV10": -0.74, "HSE06-D3(BJ)": -0.68, "rev-vdW-DF2": -0.81, "RPBE": -1.19, "ωB97M-V": -0.7}, {"member": "Cl* + H* → HCl(g), at two top atoms that face each other across a trough (Ga–Cl and Sb–H)", "r²SCAN+rVV10": 0.91, "HSE06-D3(BJ)": 0.94, "rev-vdW-DF2": 0.78, "RPBE": 0.4, "ωB97M-V": 0.9}, {"member": "C₂H₅* + H* → C₂H₆(g), at two top atoms that face each other across a trough (Ga–C₂H₅ and Sb–H)", "r²SCAN+rVV10": -0.71, "HSE06-D3(BJ)": -0.65, "rev-vdW-DF2": -0.78, "RPBE": -1.27, "ωB97M-V": -0.68}, {"member": "H* + H* → H₂(g), at two top atoms that face each other across a trough (Ga–H and Sb–H)", "r²SCAN+rVV10": -0.36, "HSE06-D3(BJ)": -0.33, "rev-vdW-DF2": -0.47, "RPBE": -0.63, "ωB97M-V": -0.32}], "agreement": {"margin": 0.03, "all methods but RPBE": {"on_each_member's_sign": {"agree": 4, "disagree": 0}, "on_each_pair's_order": {"agree": 5, "disagree": 0, "too_close_to_tell": 1}}, "all methods": {"on_each_member's_sign": {"agree": 4, "disagree": 0}, "on_each_pair's_order": {"agree": 5, "disagree": 0, "too_close_to_tell": 1}}, "HSE06-D3(BJ) against r²SCAN+rVV10": {"on_each_member's_sign": {"agree": 4, "disagree": 0}, "on_each_pair's_order": {"agree": 5, "disagree": 0, "too_close_to_tell": 1}, "mean_difference": 0.045, "mean_absolute_difference_as_percent_of_the_mean_size": 6.6, "mean_absolute_difference_in_changes_between_members_as_percent_of_their_mean_size": 2.3}, "rev-vdW-DF2 against r²SCAN+rVV10": {"on_each_member's_sign": {"agree": 4, "disagree": 0}, "on_each_pair's_order": {"agree": 5, "disagree": 0, "too_close_to_tell": 1}, "mean_difference": -0.095, "mean_absolute_difference_as_percent_of_the_mean_size": 14.0, "mean_absolute_difference_in_changes_between_members_as_percent_of_their_mean_size": 4.2}, "ωB97M-V against r²SCAN+rVV10": {"on_each_member's_sign": {"agree": 4, "disagree": 0}, "on_each_pair's_order": {"agree": 5, "disagree": 0, "too_close_to_tell": 1}, "mean_difference": 0.025, "mean_absolute_difference_as_percent_of_the_mean_size": 4.4, "mean_absolute_difference_in_changes_between_members_as_percent_of_their_mean_size": 3.0}, "RPBE against r²SCAN+rVV10": {"on_each_member's_sign": {"agree": 4, "disagree": 0}, "on_each_pair's_order": {"agree": 5, "disagree": 0, "too_close_to_tell": 1}, "mean_difference": -0.448, "mean_absolute_difference_as_percent_of_the_mean_size": 65.8, "mean_absolute_difference_in_changes_between_members_as_percent_of_their_mean_size": 17.5}}}]}